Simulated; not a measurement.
{"formula": "Ba5Sb3F", "space_group": "I4/mcm", "property": "surface energy and band edges", "of": {"face": "(0 0 1)", "termination": "half a plane of SbF, with 2 Ba at 1.65 Å beneath it as cut"}, "method": {"name": "r²SCAN+rVV10 on a slab, with HSE06 for the band edges that are marked so", "program": "dft", "known_error": "In our tests on ten faces, ionisation energies were on average 0.4 eV off in HSE06 and 0.8 in r²SCAN, and up to 1.1 and 1.7 too low (MgO), and seven faces' affinities 0.3 and 0.4 eV off on average, and up to 0.9 and 1.2; the surface energy is untested."}, "notes": ["The band edges are the crystal's own, and leave out the face's states in the gap.", "The cut leaves half of one plane on each side, and a face that ends in a whole plane can have very different values.", "The cut breaks 11.3 Ba–Sb (3.85 to 3.93 Å) and 4.5 Ba–F (2.62 Å) bonds per nm², for the two new faces together.", "The slab is bare and stoichiometric. A learned potential (PET-OMat) chose its cut and starting positions, from which r²SCAN+rVV10 relaxed it, with its middle held. A reconstruction may have been missed.", "The remaining notes are on the crystal's structure and ground state.", "Without spin–orbit coupling, a narrow gap in r²SCAN+rVV10 of a compound of Sb, Te, Hg or Tl can be too wide as well as too narrow.", "With spin–orbit coupling a gap in r²SCAN+rVV10 is usually too narrow, so it needn't be nearer the real one than the gap without."], "values": {"surface_energy_J_per_m2": 0.66, "ionisation_energy_eV": 3.68, "electron_affinity_eV": 2.8, "ionisation_energy_hse06_eV": 3.77, "electron_affinity_hse06_eV": 2.64, "gap_at_face_eV": 0.77, "filled_surface_states_above_valence_top_eV": 0.11, "tensile_surface_stress_averaged_over_directions_N_per_m": -0.6, "outer_atoms_move_out_from_slab_middle_A": {"Sb": -0.57, "F": -0.05}}, "structure": {"cell": {"a": 9.401, "c": 15.391}, "sites": [["Ba", "4c", 0, 0, 0], ["Ba", "16l", 0.1532, 0.6532, 0.1426], ["Sb", "4a", 0, 0, 0.25], ["Sb", "8h", 0.3488, 0.8488, 0], ["F", "4b", 0, 0.5, 0.25]], "relaxed_in": "r²SCAN+rVV10", "starting_structure": "a guess, made by putting other elements into another crystal's structure, and relaxing or resizing it with learned potentials", "slab": {"atoms": 54, "thickness_A": 23.1, "surface_cell": {"a": 9.4, "b": 9.4, "gamma": 90.0}}}, "ground_state": {"method": "r²SCAN+rVV10", "program": "dft", "energy_above_hull_meV_per_atom": 0, "magnetic_order": "none"}, "notes_on_the_results": {"notes": ["The values leave out spin–orbit coupling, which takes the crystal's gap from 0.88 to 0.72 eV, and can move both band edges."]}, "run_times": {"this_property": ["The learned potential PET-OMat, first guess at the structure, which DFT may not use (18 atoms): 7 s on 4 vCPUs (AMD EPYC).", "The learned potential PET-OMat, screening and relaxations of candidate slabs, 3 runs (at most 128 atoms): from 66 s (1 face) to 7.4 min (13 faces) on 16 vCPUs (AMD EPYC), summing to 11 min.", "r²SCAN+rVV10 single point, 13 runs: from 15 s (36 atoms, 9 k-points, cell with vacuum) to 7.4 min (54 atoms, 36 k-points, cell with vacuum) on 16 vCPUs, summing to 22 min.", "r²SCAN+rVV10 single point, 3 runs (18 atoms): from 46 s (45 k-points) to 72 s (63 k-points) on 4 vCPUs (Intel Xeon), summing to 2.8 min.", "r²SCAN+rVV10 relaxation in a fixed cell, 6 runs (cell with vacuum): from 48 s (54 atoms, 9 k-points, 5 steps) to 3.6 min (72 atoms, 6 k-points, 5 steps) on 16 vCPUs (Intel Xeon), summing to 13 min.", "r²SCAN+rVV10 single point with band energies, 2 runs (9 k-points, cell with vacuum): 1.8 min (54 atoms, bands at 14 k-points) and 8.0 min (72 atoms, bands at 12 k-points) on 16 vCPUs (Intel Xeon).", "r²SCAN+rVV10 single point with band energies (18 atoms, 3×3×3 k-mesh, bands at 1 k-point): 18 s on 4 vCPUs (Intel Xeon).", "HSE06 single point with band energies (18 atoms, 3×3×3 k-mesh, bands at 6 k-points): 25 s on 32 vCPUs (Intel Xeon).", "HSE06 single point, 2 runs (4 k-points, cell with vacuum): 1.7 min (36 atoms) and 7.6 min (54 atoms) on 16 vCPUs (Intel Xeon).", "Together these used 18 vCPU-hours.", "These runs were for 5 cuts of its faces together."]}}